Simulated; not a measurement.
{"formula": "Sr2MgZn3In4", "space_group": "P-4m2", "property": "plasma frequency and Fermi velocity", "method": {"name": "r²SCAN", "program": "The DFT code and BoltzTraP2 26.3.1", "known_error": "In our tests on 28 metals, its plasma frequencies missed the measured ones by 13% in the median and were mostly too high, most of all in the magnets Fe and FeSn, at 1.7 and 2.6 times the measured."}, "notes": ["BoltzTraP2 interpolated the bands from 550 irreducible k-points. The sums over the Fermi surface are at 300 K, without spin–orbit coupling. The plasma frequency is Drude's, unscreened. All electrons are taken to have one mean free path λ, which isn't calculated. Correlations that make electrons heavier are left out."], "structure": {"cell": {"a": 4.533, "c": 11.993}, "sites": [["Sr", "2g", 0, 0.5, 0.2548], ["Mg", "1a", 0, 0, 0], ["Zn", "1b", 0.5, 0.5, 0], ["Zn", "2g", 0, 0.5, 0.638], ["In", "1c", 0.5, 0.5, 0.5], ["In", "1d", 0, 0, 0.5], ["In", "2g", 0, 0.5, 0.8595]], "relaxed_in": "r²SCAN", "starting_structure": "a calculated one from the Alexandria database"}, "values": {"plasma_frequency_eV": 5.3, "rms_fermi_velocity_1e5_m_per_s": 8.15, "resistivity_times_mean_free_path_1e-16_ohm_m2": 14.9, "lowest_plasma_frequency_eV": 4.59, "highest_plasma_frequency_eV": 5.62, "resistivity_times_mean_free_path_along_best_axis_1e-16_ohm_m2": 13.1, "resistivity_times_mean_free_path_along_worst_axis_1e-16_ohm_m2": 20.4}, "ground_state": {"method": "r²SCAN", "program": "dft", "energy_above_hull_meV_per_atom": 63, "magnetic_order": "none"}, "notes_on_the_results": {"notes": ["The plasma frequency is 5.62 eV in the ab plane and 4.59 along c, with a root mean square of 5.30. On their own k-mesh, these sums have 0.40 states per eV and atom at the Fermi level.", "The resistivity times λ is 13.1 × 10⁻¹⁶ Ω m² in the ab plane and 20.4 along c, with a harmonic mean of 14.9."]}, "run_times": {"this_property": ["r²SCAN single point with band energies (10 atoms, 196 k-points, bands at 42 k-points): 24 s on 4 vCPUs (AMD EPYC).", "r²SCAN single point with band energies, 6 runs (10 atoms, 196 k-points): from 13 s (bands at 93 k-points) to 32 s (bands at 320 k-points) on 16 vCPUs (AMD EPYC), summing to 2.4 min.", "BoltzTraP2, band interpolation and Boltzmann transport, 4 runs (10 atoms, 6 bands): from 6 s (42 irreducible k-points) to 12 s (550 irreducible k-points) on 4 vCPUs (AMD EPYC), summing to 36 s.", "Together these used 42 vCPU-minutes."]}}